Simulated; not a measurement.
{"formula": "CeB6", "space_group": "Pm-3m", "property": "a calculation that gave no result", "of": {"calculation": "small strains"}, "method": {"name": "small strains, for the crystal as relaxed in r²SCAN", "program": "The DFT code for the ground state"}, "notes": ["The remaining notes are on the crystal's structure and ground state.", "r²SCAN leaves the 4f electron of trivalent Ce at the Fermi level, which can make an insulator a metal. A partly filled 4f shell has several states in r²SCAN, and a calculation can end in one that is up to 0.1 eV per atom above the lowest.", "r²SCAN can give a metal moments that are too large, or that the real one lacks, and can choose the wrong order."], "caution": "The crystal's structure or ground state is in some doubt; see the notes after the results.", "structure": {"cell": {"a": 4.127}, "sites": [["Ce", "1a", 0, 0, 0], ["B", "6f", 0.1993, 0.5, 0.5]], "relaxed_in": "r²SCAN", "starting_structure": "a measured one from the Crystallography Open Database"}, "ground_state": {"method": "r²SCAN", "program": "dft", "energy_above_hull_meV_per_atom": 0, "magnetic_order": "antiferromagnetic", "kind_of_order_is_decided_in_this_method": false}, "notes_on_the_results": {"notes": ["A strained cell's electrons did not reach self-consistency.", "The remaining notes are on the crystal's structure and ground state.", "The magnetic order is undecided, since the states that were compared may fill their orbitals differently."]}, "run_times": {"this_calculation": ["r²SCAN relaxation in a fixed cell for the elastic constants, with its SCF unconverged, 4 runs (14 atoms, 2,304 k-points, spin-polarised): 7.0 to 16 min each on 16 vCPUs (AMD EPYC), summing to 44 min."]}}